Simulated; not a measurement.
{"formula": "K2LiInBi2", "space_group": "Ibam", "property": "lattice thermal conductivity", "of": {"temperature_K": 600}, "method": {"name": "the phonons' Boltzmann equation with three-phonon, four-phonon and isotope scattering, and wave-like tunnelling between branches, on forces from r²SCAN+rVV10", "program": "The DFT code, phono3py 4.13 and FourPhonon 1.3, with our own scripts for the force constants", "known_error": "In our tests near 300 K, some in PBEsol, crystals that were too anharmonic for this method or had imaginary modes came out at 0.3 to 4 times the measured value."}, "notes": ["The crystal is taken as perfectly ordered, and any mixing of its elements on one kind of site, as in a solid solution, would usually lower the conductivity, and greatly if their masses differ widely.", "Wavevectors q are in the reciprocal axes of the conventional cell. After ≡ comes the shortest equivalent one.", "The vibrations are calculated without spin–orbit coupling, which can shift them with such heavy atoms.", "The remaining notes are on the crystal's structure and ground state.", "Without spin–orbit coupling, the gap in r²SCAN+rVV10 of a compound of Pb, Bi or Po can be far wider than the real one, as it is in PbTe and Bi₂Te₃.", "With spin–orbit coupling a gap in r²SCAN+rVV10 is usually too narrow, so it needn't be nearer the real one than the gap without."], "caution": "Some of these results are doubtful; see the notes after them.", "values": {"conductivity_W_per_m_K": null}, "structure": {"cell": {"a": 6.879, "b": 16.38, "c": 7.041}, "sites": [["K", "8j", 0.2469, 0.1695, 0], ["Li", "4a", 0, 0, 0.25], ["In", "4b", 0.5, 0, 0.25], ["Bi", "8j", 0.2468, 0.3954, 0]], "relaxed_in": "r²SCAN+rVV10", "starting_structure": "a calculated one from the Alexandria database"}, "ground_state": {"method": "r²SCAN+rVV10", "program": "dft", "energy_above_hull_meV_per_atom": 0, "magnetic_order": "none"}, "notes_on_the_results": {"notes": ["The conductivity isn't settled, since in displacements as large as thermal motion's at 600 K the cubic forces are 35.4% of the harmonic ones, and we trust force constants of the lattice at rest only up to 30%. Its phonons' widths are on average 6.5% of their frequencies. The fitted force constants give no imaginary phonon.", "The solution itself came to 0.63 W/(m K), as a mean over directions. That and the figures below may be far off, and count as no values. In our tests, crystals that were too anharmonic mostly came out at 0.4 to 0.9 times their measured conductivities, but CuI at 4 times. The force constants were fitted to the forces in 118 randomly displaced supercells, with Born charges found by perturbation theory with r²SCAN.", "By direction, the solution came to 0.67 W/(m K) along a, 0.49 along b and 0.72 along c.", "The heat capacity is 1.24 MJ/(m³ K). In displacements as large as classical thermal motion's, the cubic forces are 35% of the harmonic ones. The strongest bonds set that figure, which says little of a loosely held atom. Over all the modes, most of which carry little heat, the phonons' widths are on average 6.5% of their frequencies, and would be 4.0% without four-phonon scattering. Four-phonon collisions make 13% of the scattering of those that carry the heat.", "Half of the heat is carried by phonons below 23 cm⁻¹, and nine tenths below 72, in a spectrum that reaches 285 and whose widest gap runs from 150 to 216. Half is carried by free paths of over 13 nm, in modes that hold 0.94% of the heat capacity. Half is carried by phonons that are faster than 1.3 km/s, and half by those that live longer than 8.9 ps. These medians follow whichever modes still carry the heat, so more scattering can raise them.", "By frequency, in steps of 20 cm⁻¹ from zero, the shares of the heat are 40, 36, 12, 3, 3 and 3%, with 3% above 120. By branch, counted from the lowest at each wavevector, the first 6 carry 28, 25, 23, 3, 2 and 2%, and the other 30 together 16%.", "These are the 8 modes with the largest shares of the heat on this mesh of 810 wavevectors, each with its number of equivalent wavevectors, its frequency, speed and lifetime, and their joint share: branch 2 at q = (0, 1/5, 0), ×2, 6 cm⁻¹, 1.4 km/s, 360 ps, 4.4%; branch 1 at q = (0, 1/5, 0), ×2, 5 cm⁻¹, 1.3 km/s, 260 ps, 2.8%; branch 1 at q = (1/9, 0, 0), ×2, 8 cm⁻¹, 1.4 km/s, 130 ps, 2.6%; branch 3 at q = (1/9, 1/5, 1/9), ×8, 22 cm⁻¹, 2.4 km/s, 15 ps, 2.3%; branch 1 at q = (1/9, 0, 1/9), ×4, 10 cm⁻¹, 1.4 km/s, 58 ps, 1.9%; branch 3 at q = (1/9, 0, 1/9), ×4, 20 cm⁻¹, 2.5 km/s, 18 ps, 1.8%; branch 3 at q = (1/9, 1/5, 0), ×4, 18 cm⁻¹, 2.5 km/s, 19 ps, 1.8%; branch 3 at q = (0, 1/5, 0), ×2, 10 cm⁻¹, 2.5 km/s, 42 ps, 1.8%. The modes nearest Γ also stand for the longer waves that the mesh misses, so their shares, and those of the lowest frequencies, depend on the mesh.", "It would be 16% higher without four-phonon scattering, the same with one isotope of each element, and the same by relaxation times, which treat every collision as resisting the flow. Tunnelling between modes gives 14% of it, or 0.09 W/(m K), which is left out of the shares of the heat above. Our own correction for the longest sound waves, which phono3py's mesh samples poorly, gives 10% of the conductivity. In grains of 100 nm, whose walls scatter every phonon, it is 0.50 W/(m K), or 79% as much. That includes 0.09 W/(m K) of tunnelling, which was calculated again with the walls' scattering added to the modes' widths. Of the heat in those grains, tunnelling aside, half is carried below 28 cm⁻¹ and nine tenths below 89, and the lowest three branches carry 70%. With tunnelling, the conductivity within such a grain is 0.55 W/(m K) along a, 0.33 along b and 0.62 along c. Tunnelling isn't calculated again for the mean values without four-phonon scattering and with one isotope of each element, but is held at 0.09 W/(m K).", "By the fitted force constants, the lowest optical mode at Γ is 43 cm⁻¹, moving the atoms mostly along c, with 78% of its kinetic energy on Bi and 18% on In; and the lowest mode of the waves that double the cell, at the zone-boundary point q = (0, 0, 1) ≡ (0, 1, 0), is 18 cm⁻¹, moving the atoms mostly along c, with 69% of its kinetic energy on Bi and 22% on In. Under 40 cm⁻¹ the fit can be off by tens of cm⁻¹, and can hide a weak instability. A mode can be low because its atoms are heavy, so these shares needn't show which atom is held most loosely.", "At 600 K its phonons are strongly damped. Heat then also shifts their frequencies, which is left out, and can change the value by a third or more.", "A separate calculation of its harmonic spectrum, by frozen waves, found no imaginary mode at its own wavevectors.", "The remaining notes are on the crystal's structure and ground state.", "Spin–orbit coupling takes the ground state's density of states at the Fermi level from 0.00 to 0.03 per eV per atom."]}, "run_times": {"this_property": ["Drawing of randomly displaced supercells: 2 s on 4 vCPUs (AMD EPYC).", "r²SCAN+rVV10 single point, 122 runs: from 14 s (60 atoms, 9 k-points) to 3.1 min (60 atoms, 40 k-points) on 16 vCPUs, summing to 1.7 h.", "r²SCAN DFPT permittivity and Born charges with their ground state (12 atoms, 120 k-points, further k-points of its own for the field's response): 2.1 min on 16 vCPUs (Intel Xeon).", "phono3py and FourPhonon, phonon Boltzmann transport with three-phonon scattering and randomly sampled four-phonon processes, after a fit of force constants to given forces (12 atoms, 810 three-phonon q-points): 4.2 min on 16 vCPUs (AMD EPYC).", "Together these used 28 vCPU-hours."]}}